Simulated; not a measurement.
{"formula": "Sr3SnSe4", "space_group": "P4/mmm", "property": "band gap", "method": {"name": "HSE06, without phonons or spin–orbit coupling, but for the values that name the coupling", "program": "dft", "known_error": "In our tests on 150 semiconductors to which it gave 1 to 4 eV, HSE06 missed the measured gap by 0.3 eV on average, and was up to about 1 eV too narrow in ionic ones."}, "notes": ["The change that spin–orbit coupling makes to the gap is from HSE06 made self-consistent with it.", "In our tests on 16 gaps under 4 eV, HSE06 with the coupling was 0.2 eV narrower than measured on average, and it can be 1 eV narrower in an ionic crystal."], "structure": {"cell": {"a": 4.371, "c": 12.399}, "sites": [["Sr", "1a", 0, 0, 0], ["Sr", "2h", 0.5, 0.5, 0.2531], ["Sn", "1b", 0, 0, 0.5], ["Se", "1c", 0.5, 0.5, 0], ["Se", "1d", 0.5, 0.5, 0.5], ["Se", "2g", 0, 0, 0.2532]], "relaxed_in": "r²SCAN+rVV10", "starting_structure": "a calculated one, made by putting other elements into a structure from the Materials Project or the Crystallography Open Database and relaxing it with the learned potential PET-OMat"}, "values": {"band_gap_eV": 1.0, "gap_type": "indirect, but nearly direct", "valence_top_at": "R", "conduction_bottom_at": "X", "least_direct_gap_eV": 1.02, "least_direct_gap_at": "X", "band_gap_with_spin_orbit_eV": 0.94, "least_direct_gap_with_spin_orbit_eV": 0.96}, "ground_state": {"method": "r²SCAN+rVV10", "program": "dft", "energy_above_hull_meV_per_atom": 23, "band_gap_eV": 0.77, "band_gap_with_spin_orbit_eV": 0.72, "magnetic_order": "none"}, "notes_on_the_results": {"notes": ["At their nearest, the two edges' k-points lie 0.25 Å⁻¹ apart."]}, "run_times": {"this_property": ["HSE06 single point with band energies, 2 runs (8 atoms): 12 s (16 k-points, bands at 1 k-point) and 18 s (72 k-points, bands at 2 k-points) on 16 vCPUs (AMD EPYC).", "HSE06+SOC single point with band energies (8 atoms, 16 k-points, bands at 1 k-point): 61 s on 16 vCPUs (AMD EPYC).", "Together these used 24 vCPU-minutes."]}}